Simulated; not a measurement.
{"material": "amorphous Ga₁₁Te₈₉", "family": "selector and phase-change alloys", "design": {"base": "Te", "second": "Ga", "second_percent": 11, "third": null, "third_percent": 0, "fourth": null, "fourth_percent": 0}, "nominal_atomic_percent": {"Ga": 11.0, "Te": 89.0}, "method": "One cell of this glass, which learned potentials quenched from the melt and DFT then relaxed. One cell's values scatter about the glass's. The melts were cooled under a load, which was chosen to bring six trial glasses near their measured densities. So fast a quench leaves more disorder than a real glass has, and the composition may really crystallise or unmix. VASP then calculated the cells in r²SCAN+rVV10 at one k-point, without spin. A cell counts as relaxed if no force is over 0.15 eV/Å. A learned potential proposes how the ions follow a strain or a field, and directions in which it slides are pinned. That can leave one cell's modulus a fifth too high. The moduli are Voigt's averages, an upper bound. Neighbours are counted within 0.4 Å of the sum of their covalent radii but not across four-membered rings, and their means are over the atoms. The mean bond length averages each kind of bond's median. The formation energy is from the elements' crystals and molecules, whose runs had their own cutoff and k-meshes, with no correction. The electrons' responses are plain r²SCAN's. The spectrum is of independent electrons on a finer mesh, with the empty bands raised by HSE06's shift. Tauc's line is fitted where α is 100,000 to 400,000 per cm. The index is at 1550 nm, from that spectrum alone. The index leaves out the defects' absorption, below the Tauc gap or under 0.25 eV in r²SCAN. A nearly gapless cell's index can be a fifth from the others'.", "check_against_measurements": {"summary": "Against measurements on chalcogenide films and glasses, this method's mean error, and its root-mean-square error in a change, were: density 3% low and 4% (32 cases, and 1 with no value); Young's modulus 14% low and 20% (32 cases); index 7% high and 11% (18 cases); dielectric constant κ 4% high and 24% (8 cases, and 2 with no value); Tauc gap 22% low and 29% (27 cases). Over amorphous materials of all sorts, they were 1% high and 2% for 50 bond lengths, and 1% high and 13% for 53 coordination numbers. Between like materials the Tauc gap did no better than predicting no change. There were too few cases to judge dielectric constant κ. No formation energy or thermal conductivity was compared.", "properties": {"density": {"bar": "met", "least_change_taken_as_resolved": "10%"}, "Young's modulus": {"bar": "missed, with an error in a change of 20%, against a bar of 13% and 44% for predicting no change", "least_change_taken_as_resolved": "22%"}, "refractive index": {"bar": "missed, with an error in a change of 11%, against a bar of 3.5% and 22% for predicting no change", "least_change_taken_as_resolved": "13%"}, "mean bond length": {"bar": "missed, with an error in a change of 2.7% among films, against a bar of 2% and 22% for predicting no change", "least_change_taken_as_resolved": "4%"}, "mean coordination number": {"bar": "missed, with an error in a change of 13% (15% among films), against a bar of 10% and 69% for predicting no change", "least_change_taken_as_resolved": "17%"}}, "failed": {"Tauc gap, between like materials": "an error in a change of 29%, against a bar of 9% and 24% for predicting no change"}}, "atoms_in_the_cell": {"Ga": 12, "Te": 91}, "density_g_per_cm3": 5.604, "youngs_modulus_gpa": 21.929, "mean_coordination": 2.505, "mean_bond_length_angstrom": 2.775, "formation_energy_ev_per_atom": -0.002, "bulk_modulus_gpa": 16.456, "shear_modulus_gpa": 8.58, "failures": [], "structure_from_the_learned_potential": {"cubic_cell_side_angstrom": 15.276, "positions_angstrom": {"Ga": [[2.186, 6.589, 11.187], [9.003, 8.652, 5.513], [9.562, 6.638, 8.903], [14.597, 8.191, 10.841], [9.26, 13.851, 10.918], [3.472, 2.067, 1.251], [3.973, 9.202, 14.58], [6.686, 13.269, 5.457], [12.168, 14.853, 9.917], [13.814, 9.496, 14.842], [10.458, 11.765, 13.856], [9.179, 0.457, 6.629]], "Te": [[14.692, 7.016, 15.14], [5.175, 10.025, 11.223], [6.447, 8.308, 15.03], [14.689, 3.144, 10.071], [10.151, 13.93, 8.371], [13.467, 5.139, 6.836], [8.364, 14.745, 15.17], [5.796, 6.604, 3.589], [0.229, 13.177, 4.686], [1.55, 8.222, 9.188], [3.494, 0.319, 14.463], [9.22, 4.004, 4.67], [5.823, 14.334, 9.07], [8.758, 9.098, 9.361], [12.874, 1.38, 1.943], [2.847, 0.997, 10.8], [7.91, 12.017, 14.422], [13.291, 3.232, 3.97], [3.064, 7.257, 4.648], [2.724, 7.039, 13.687], [12.41, 3.72, 13.846], [11.634, 5.814, 10.176], [7.398, 5.5, 13.524], [3.344, 1.977, 8.178], [1.325, 3.532, 0.904], [14.586, 11.094, 1.524], [2.144, 15.101, 6.832], [14.055, 1.565, 13.22], [4.142, 3.157, 5.045], [14.631, 7.158, 5.32], [13.216, 12.641, 11.155], [4.642, 5.534, 1.347], [1.308, 2.847, 13.493], [12.632, 8.767, 9.293], [6.487, 10.487, 3.109], [0.554, 1.35, 5.016], [13.287, 1.553, 6.338], [12.388, 10.894, 5.004], [11.216, 7.614, 12.385], [12.796, 5.863, 1.503], [12.899, 13.525, 5.916], [6.603, 0.497, 6.128], [4.533, 12.203, 4.272], [10.11, 6.452, 6.347], [13.873, 11.298, 8.807], [12.581, 7.705, 3.571], [7.591, 9.364, 12.739], [4.21, 5.914, 7.594], [10.779, 0.469, 11.955], [12.159, 12.426, 1.882], [6.424, 9.103, 5.895], [3.881, 4.846, 10.352], [6.581, 11.956, 7.771], [2.537, 13.436, 2.267], [5.888, 3.065, 1.18], [4.265, 4.321, 13.199], [3.377, 0.719, 3.519], [11.216, 9.499, 14.891], [3.352, 11.21, 6.953], [10.421, 11.495, 11.246], [11.823, 13.808, 14.725], [0.773, 14.936, 0.533], [9.989, 6.095, 14.361], [5.795, 14.72, 0.86], [0.597, 13.987, 11.618], [5.276, 1.752, 12.245], [8.903, 2.743, 10.412], [2.482, 10.781, 9.713], [0.894, 10.651, 5.658], [15.002, 5.709, 11.659], [6.492, 4.393, 7.271], [0.67, 4.156, 7.811], [0.439, 12.731, 14.13], [10.333, 15.043, 4.321], [14.406, 0.413, 8.92], [4.037, 11.442, 13.302], [2.552, 9.859, 1.45], [8.59, 1.621, 3.084], [10.777, 2.521, 0.629], [8.513, 6.145, 2.394], [10.317, 10.44, 6.874], [1.869, 4.686, 4.617], [7.487, 5.168, 9.776], [9.986, 2.821, 7.237], [8.11, 2.797, 13.147], [9.284, 8.764, 2.881], [6.784, 13.68, 11.606], [0.081, 9.841, 12.743], [1.505, 7.439, 2.158], [6.205, 8.085, 8.615], [8.478, 12.609, 3.684]]}}, "structure_relaxed_by_dft": {"cubic_cell_side_angstrom": 15.451, "positions_angstrom": {"Ga": [[2.07, 6.723, 11.156], [8.964, 8.715, 5.527], [9.538, 6.586, 9.036], [14.735, 8.4, 10.825], [9.484, 13.943, 11.155], [3.714, 2.092, 1.106], [4.083, 9.317, 14.684], [6.811, 13.282, 5.699], [12.32, 14.959, 10.058], [13.929, 9.489, 14.869], [10.724, 11.888, 14.062], [9.464, 0.376, 6.918]], "Te": [[14.761, 7.029, 0.006], [5.328, 10.156, 11.324], [6.533, 8.251, 15.023], [14.682, 3.209, 10.281], [10.285, 13.95, 8.593], [13.843, 5.23, 6.731], [9.062, 14.956, 0.307], [5.846, 6.765, 3.666], [0.392, 13.262, 4.383], [1.524, 8.448, 9.212], [4.293, 0.28, 14.643], [9.311, 4.235, 5.201], [6.145, 14.448, 9.4], [8.761, 9.035, 9.458], [13.039, 1.497, 1.981], [3.213, 14.53, 10.469], [8.162, 12.408, 14.66], [13.235, 3.382, 4.061], [3.146, 7.286, 4.72], [2.493, 7.42, 13.692], [12.468, 3.861, 14.009], [11.69, 5.872, 10.24], [7.246, 5.705, 13.581], [2.817, 1.212, 8.776], [1.47, 3.431, 0.903], [15.0, 11.1, 1.263], [1.789, 15.005, 6.657], [14.234, 1.734, 13.432], [4.68, 3.431, 4.436], [15.105, 7.185, 5.056], [13.352, 12.663, 11.141], [4.736, 5.968, 1.195], [1.216, 3.14, 13.62], [12.792, 8.849, 9.207], [6.536, 10.673, 3.278], [0.451, 1.445, 5.089], [13.314, 1.622, 6.325], [12.205, 11.121, 4.89], [11.294, 7.62, 12.452], [12.718, 6.069, 1.617], [12.642, 13.749, 5.713], [6.813, 0.392, 6.517], [4.673, 12.486, 4.309], [10.266, 6.565, 6.45], [13.981, 11.397, 8.729], [12.73, 7.887, 3.691], [7.734, 9.712, 12.889], [3.946, 5.889, 7.748], [11.035, 0.368, 12.169], [12.974, 12.883, 1.735], [6.404, 9.123, 6.05], [3.817, 4.934, 10.618], [6.554, 12.014, 8.026], [2.298, 13.777, 2.172], [5.99, 3.469, 1.087], [4.004, 4.948, 13.584], [3.536, 0.912, 3.496], [11.337, 9.596, 15.123], [3.437, 11.448, 6.985], [10.655, 11.535, 11.44], [12.22, 13.957, 14.664], [0.582, 15.19, 0.476], [9.911, 6.105, 14.33], [6.669, 0.2, 1.486], [0.451, 14.463, 11.761], [5.162, 1.966, 12.635], [8.743, 2.656, 10.406], [2.582, 10.973, 9.766], [1.051, 10.848, 5.496], [15.067, 5.963, 11.75], [5.858, 4.036, 7.211], [0.589, 4.21, 8.07], [0.819, 13.023, 14.203], [10.379, 15.133, 4.517], [14.492, 0.556, 9.097], [4.166, 11.572, 13.395], [2.882, 9.97, 1.499], [7.637, 1.443, 3.945], [10.998, 2.523, 0.531], [8.604, 6.082, 2.634], [10.383, 10.347, 6.953], [2.145, 4.658, 4.554], [7.443, 5.084, 9.636], [10.306, 2.76, 7.544], [7.82, 2.757, 13.089], [9.51, 8.67, 2.95], [7.107, 13.738, 12.092], [15.442, 10.02, 12.781], [1.532, 7.705, 2.316], [6.216, 7.93, 8.695], [8.634, 12.703, 3.941]]}}, "run_times": ["melt and quench on a learned NEP in LAMMPS, and an anneal on PET-MAD-S 1.6, 6 runs (97 to 104 atoms): 661 to 876 s each on 4 vCPUs (AMD EPYC).", "r²SCAN+rVV10 relaxation in VASP, 6 runs (97 to 104 atoms): 1,493 to 2,394 s each on 16 vCPUs (AMD EPYC).", "r²SCAN response to a field in VASP, with no result, 3 runs: 112 to 183 s each on 16 vCPUs (AMD EPYC).", "r²SCAN+rVV10 elastic constants in VASP, 6 runs (97 to 104 atoms): 922 to 2,010 s each on 16 vCPUs (AMD EPYC).", "HSE06 levels in VASP, 4 runs (97 to 104 atoms): 224 to 381 s each on 16 vCPUs (AMD EPYC, Intel Xeon).", "r²SCAN optical spectrum in VASP, 4 runs (97 to 104 atoms): 585 to 1,515 s each on 16 vCPUs (AMD EPYC).", "r²SCAN response to a field in VASP (98 atoms): 8,861 s on 16 vCPUs (AMD EPYC)."]}